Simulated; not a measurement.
{"formula": "Ba2Cu2HfS5", "space_group": "C2/m", "property": "Seebeck coefficient against doping and temperature", "of": {"carriers": "holes"}, "method": {"name": "Boltzmann equation at a constant relaxation time, on r²SCAN's bands with spin–orbit coupling", "program": "The DFT code and BoltzTraP2 26.3.1", "known_error": "In our tests on 18 doped crystals with gaps under 1 eV in r²SCAN, it missed 76 measured coefficients by 24 μV/K in the median, and nine in ten by under 100."}, "notes": ["BoltzTraP2 interpolated the bands from 198 k-points that symmetry leaves distinct, and misses further points near the edges by about 1 meV.", "The undoped values hang on the gap, and the coefficient above all on the assumption that electrons and holes have the same relaxation time. At 300 K they hold only for a perfect crystal, since a real one's defects can outnumber so few carriers.", "Each mass is that of one parabolic band with as many holes and the same conductivity or Seebeck coefficient. Those are of the holes alone, and count the undoped crystal's own among them.", "The values without an axis are for grains of all orientations side by side. In so low a symmetry the axes are the conductivity's principal ones, which are found anew at each doping and temperature.", "While one sign of carrier conducts, the coefficient depends on how the relaxation time changes with energy, and not on its length. The second set of values has scattering in proportion to the density of states, which in doped crystals missed measurements by more, nearly always falling short, and sometimes had the wrong sign.", "Doping only moves the Fermi level in the static crystal's bands, which is crude at 10²¹ per cm³. Phonon drag and polarons are left out, and whether the crystal can be so doped or so heated isn't calculated.", "The remaining notes are on the crystal's structure and ground state.", "r²SCAN puts Cu's and Ag's filled d levels too high, so such a compound's gap is typically 0.6 to 1.1 eV too narrow, and can close."], "caution": "Some of these results are doubtful; see the notes after them.", "structure": {"cell": {"a": 13.672, "b": 3.939, "c": 9.189, "beta": 116.07}, "sites": [["Ba", "4i", 0.1782, 0, 0.702], ["Cu", "4i", 0.4488, 0, 0.7079], ["Hf", "2a", 0, 0, 0], ["S", "2d", 0, 0.5, 0.5], ["S", "4i", 0.1417, 0, 0.2961], ["S", "4i", 0.3918, 0, 0.0536]], "relaxed_in": "r²SCAN", "starting_structure": "a calculated one, made by putting other elements into a structure from the Materials Project or the Crystallography Open Database and relaxing it with the learned potential PET-OMat"}, "values": {"net_doping_per_cm3": [1e+18, 1e+19, 1e+20, 1e+21], "seebeck_coefficient_microvolt_per_K": {"300 K": [472, 278, 116, 61], "600 K": [61, 372, 219, 106], "900 K": [-96, 52, 276, 142]}, "seebeck_coefficient_with_scattering_by_density_of_states_microvolt_per_K": {"300 K": [407, 215, 56, 0], "600 K": [-31, 275, 123, 17], "900 K": [-158, -59, 159, 44]}, "seebeck_coefficient_by_axis_microvolt_per_K": {"best conducting": {"300 K": [465, 271, 106, 59], "600 K": [-19, 349, 204, 108], "900 K": [-185, -46, 259, 148]}, "second": {"300 K": [486, 293, 137, 75], "600 K": [147, 415, 258, 119], "900 K": [80, 222, 312, 146]}, "third": {"300 K": [478, 284, 122, 27], "600 K": [299, 378, 204, 63], "900 K": [142, 228, 253, 101]}}, "conductivity_over_relaxation_time_1e18_per_ohm_m_s": {"300 K": [0.035, 0.34, 2.9, 17], "600 K": [0.082, 0.27, 2.3, 16], "900 K": [0.59, 0.57, 1.9, 15]}, "conductivity_over_relaxation_time_by_axis_1e18_per_ohm_m_s": {"best conducting": {"300 K": [0.065, 0.63, 5.1, 23], "600 K": [0.16, 0.45, 3.8, 23], "900 K": [1.2, 1.1, 3.1, 22]}, "second": {"300 K": [0.022, 0.22, 2.1, 21], "600 K": [0.06, 0.21, 2.0, 19], "900 K": [0.39, 0.43, 1.9, 17]}, "third": {"300 K": [0.017, 0.17, 1.5, 7.4], "600 K": [0.03, 0.13, 1.2, 6.3], "900 K": [0.16, 0.19, 0.86, 5.2]}}, "undoped_seebeck_coefficient_microvolt_per_K": {"300 K": -160, "600 K": -125, "900 K": -112}, "undoped_seebeck_coefficient_with_scattering_by_density_of_states_microvolt_per_K": {"300 K": -246, "600 K": -176, "900 K": -167}, "undoped_seebeck_coefficient_by_axis_microvolt_per_K": {"best conducting": {"300 K": -186, "600 K": -200, "900 K": -199}, "second": {"300 K": -257, "600 K": -42, "900 K": 62}, "third": {"300 K": 229, "600 K": 162, "900 K": 130}}, "undoped_conductivity_over_relaxation_time_1e18_per_ohm_m_s": {"300 K": 0.00056, "600 K": 0.084, "900 K": 0.6}, "undoped_conductivity_over_relaxation_time_by_axis_1e18_per_ohm_m_s": {"best conducting": {"300 K": 0.0011, "600 K": 0.17, "900 K": 1.2}, "second": {"300 K": 0.00042, "600 K": 0.06, "900 K": 0.39}, "third": {"300 K": 0.00018, "600 K": 0.026, "900 K": 0.16}}, "undoped_carriers_of_each_sign_per_cm3": {"300 K": 6500000000000000.0, "600 K": 1.2e+18, "900 K": 1e+19}, "fermi_level_below_the_valence_band_top_eV": {"300 K": [-0.08, -0.01, 0.07, 0.24], "600 K": [-0.19, -0.1, 0.03, 0.22], "900 K": [-0.22, -0.19, -0.04, 0.19]}, "conductivity_mass_in_electron_masses": {"300 K": [0.82, 0.83, 0.98, 1.6], "600 K": [1.1, 1.1, 1.2, 1.7], "900 K": [1.4, 1.4, 1.5, 1.9]}, "seebeck_mass_in_electron_masses": {"300 K": [0.84, 0.85, 0.93, 2.1], "600 K": [1.1, 1.1, 1.2, 1.9], "900 K": [1.4, 1.4, 1.5, 1.9]}, "highest_power_factor_over_relaxation_time_1e10_W_per_m_K2_s": {"300 K": 6.5, "600 K": 18, "900 K": 29}, "doping_at_that_power_factor_per_cm3": {"300 K": 1e+21, "600 K": 1e+21, "900 K": 1e+21}, "seebeck_coefficient_at_that_power_factor_microvolt_per_K": {"300 K": 61, "600 K": 106, "900 K": 142}, "with_a_coefficient_of_at_least_100_microvolt_per_K": {"highest_power_factor_over_relaxation_time_1e10_W_per_m_K2_s": {"300 K": 3.9}, "doping_at_that_power_factor_per_cm3": {"300 K": 7e+19}, "seebeck_coefficient_at_that_power_factor_microvolt_per_K": {"300 K": 135}}, "gap_of_these_bands_eV": 0.41}, "ground_state": {"method": "r²SCAN", "program": "dft", "energy_above_hull_meV_per_atom": 0, "magnetic_order": "none"}, "notes_on_the_results": {"notes": ["The undoped crystal's own electrons and holes change the coefficient by 10 μV/K or more up to 10¹⁹ per cm³ at 600 K and up to 10²⁰ at 900 K, and the second set's often at heavier doping and lower temperature too. Those values, of which some even have their sign reversed, hang on the gap, and on giving electrons and holes the same relaxation time. r²SCAN usually makes a gap too narrow. HSE06 gives these bands a gap of 1.07 eV.", "The bands have a gap of 0.41 eV, against a gap of 0.41 eV without spin–orbit coupling.", "Within 0.3 eV of their top, the valence bands have maxima at Γ (one valley) and at Γ (one valley, 0.16 eV lower).", "The highest power factor is sought among the dopings of 10¹⁷ to 10²¹ per cm³ that give the coefficient the carriers' own sign, and leave the Fermi level within 0.5 eV of the gap. At 300, 600 and 900 K it is still rising at one of those limits. At 300 K its coefficient is under 100 μV/K in size, so the carriers' own conduction of heat would leave a poor thermoelectric."]}, "run_times": {"this_property": ["r²SCAN+SOC single point with band energies, 3 runs (10 atoms, 108 k-points): from 19 s (bands at 58 k-points) to 22 s (bands at 117 k-points) on 16 vCPUs (AMD EPYC), summing to 62 s.", "BoltzTraP2, band interpolation and Boltzmann transport (10 atoms, 6 bands, 198 irreducible k-points): 5 s on 4 vCPUs (AMD EPYC).", "BoltzTraP2, band interpolation and search for valleys (10 atoms, 6 bands, 198 irreducible k-points): 4 s on 4 vCPUs (AMD EPYC).", "Together these used 17 vCPU-minutes."]}}